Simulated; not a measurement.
{"material": "amorphous Ge₄₈Sn₁₃Te₂₃Se₁₆", "nominal_atomic_percent": {"Ge": 48.0, "Se": 16.0, "Sn": 13.0, "Te": 23.0}, "how_its_cells_were_made": "A learned potential (a NEP) cooled 6 melts of about 100 atoms (starting temperature 1200 K) at 0.7 K/ps, under 0.3 GPa, and another, PET-MAD, annealed them. VASP, in r²SCAN+rVV10 without spin, then relaxed each glass's atoms and volume at 0 K. The melts were cooled under a load, which was chosen to bring six trial glasses near their measured densities. So fast a quench leaves more disorder than a real glass has, and the composition may really crystallise or unmix.", "cell": "Number 6 of 6. One cell's values scatter about the glass's.", "atoms_in_the_cell": {"Ge": 48, "Se": 16, "Sn": 13, "Te": 23}, "structure": {"method": "A learned potential's quench, last relaxed in r²SCAN+rVV10 by our DFT code.", "cubic_cell_side_angstrom": 14.197, "positions_angstrom": {"Ge": [[7.08, 12.86, 2.22], [4.0, 2.45, 9.45], [13.4, 8.06, 0.58], [4.17, 10.76, 0.76], [13.61, 9.36, 2.72], [8.05, 1.66, 9.23], [1.05, 0.34, 11.3], [2.7, 12.71, 0.46], [12.29, 2.54, 1.39], [0.44, 13.09, 1.44], [0.88, 6.42, 13.75], [4.19, 10.3, 3.22], [13.5, 7.67, 4.57], [4.28, 8.58, 8.98], [10.06, 14.03, 4.46], [9.84, 10.63, 12.99], [1.6, 2.82, 10.5], [13.03, 5.48, 3.39], [4.37, 3.81, 2.01], [12.52, 6.92, 9.38], [11.26, 7.03, 11.66], [11.63, 8.25, 6.21], [4.32, 0.4, 0.92], [9.89, 1.31, 13.0], [9.01, 2.38, 6.99], [6.48, 11.47, 0.28], [7.64, 0.66, 13.48], [2.25, 10.28, 4.86], [6.83, 12.84, 12.38], [9.69, 3.76, 13.0], [2.49, 10.92, 10.57], [0.57, 11.48, 3.47], [6.78, 5.59, 10.07], [6.4, 2.52, 12.5], [2.55, 12.79, 12.25], [6.68, 0.93, 1.5], [10.16, 1.12, 10.55], [7.38, 9.89, 4.98], [4.28, 0.01, 9.23], [4.63, 13.78, 11.65], [11.53, 10.5, 5.05], [11.41, 0.3, 0.53], [11.96, 3.18, 3.78], [6.27, 3.16, 10.15], [1.01, 1.09, 2.64], [3.72, 9.01, 13.21], [0.66, 5.08, 1.74], [11.66, 4.51, 0.04]], "Se": [[11.32, 10.1, 2.7], [2.58, 5.07, 3.3], [0.55, 2.75, 0.9], [13.16, 12.31, 5.1], [0.64, 2.04, 8.36], [10.43, 12.88, 10.4], [13.36, 4.98, 12.63], [9.42, 12.83, 2.38], [1.6, 9.17, 12.2], [5.18, 8.11, 3.79], [4.36, 6.17, 9.47], [3.29, 11.07, 6.85], [7.5, 5.33, 7.7], [12.68, 9.13, 8.3], [7.92, 1.08, 5.11], [6.07, 4.42, 3.76]], "Sn": [[7.16, 6.7, 2.43], [7.3, 7.46, 12.33], [4.97, 5.92, 6.77], [1.37, 8.97, 8.36], [2.27, 13.6, 7.28], [2.97, 7.51, 2.22], [7.94, 11.7, 10.03], [12.21, 2.9, 9.63], [1.02, 4.31, 6.89], [11.75, 12.62, 8.02], [8.15, 2.83, 2.93], [8.92, 7.7, 7.69], [9.83, 4.41, 5.29]], "Te": [[11.94, 5.19, 7.31], [6.72, 13.75, 8.24], [1.74, 7.67, 5.65], [5.45, 9.59, 11.26], [6.57, 9.5, 7.57], [3.87, 2.06, 13.06], [12.37, 9.63, 12.96], [14.01, 1.86, 4.83], [4.47, 6.62, 14.05], [7.4, 4.47, 14.04], [0.86, 6.16, 9.49], [11.45, 1.28, 7.21], [8.98, 7.35, 4.69], [0.43, 12.63, 9.39], [3.57, 1.43, 3.23], [13.46, 13.8, 13.13], [9.4, 8.87, 10.74], [9.79, 4.73, 10.59], [5.66, 12.21, 4.35], [9.38, 11.76, 6.04], [11.3, 6.61, 1.6], [3.93, 3.2, 6.9], [8.14, 9.43, 0.58]]}}, "density": {"method": "The volume that VASP's r²SCAN+rVV10 gave after the learned potential's quench.", "known_error": "It was about 4% under the measured density in 32 chalcogenide glasses and films.", "g_per_cm3": 5.36}, "thermal_conductivity": {"method": "Calculated by the harmonic theory of Allen and Feldman, in r²SCAN+rVV10 without spin, by our plane-wave PAW DFT code. That relaxed the cell's atoms again at its volume, to 0.003 eV/Å, and found its force constants by perturbation theory, at 300 eV and Γ. They were interpolated to 4×4×4 wavevectors, with the long-ranged forces of the Born charges. A mode's diffusivity sums its couplings to the others by the heat flux, and we gave that sum's delta function a Gaussian's standard deviation of 0.37 meV, which is four spacings of the lower half of the modes. The modes have Bose–Einstein statistics, and the structure is frozen at every temperature. Anharmonicity, the long free paths of sound waves, any electrons' heat and a film's interfaces are left out.", "known_error": "It usually reads low, and it failed its check on changes. For about 35 chalcogenide glasses and films at room temperature, it gave a median of about 0.75 of the measured value, and 0.6 to 1.15 for eight in ten. Most bulk selenides read about 0.7, as did Ge₂Sb₂Te₅, the best-measured film, while one laboratory's films and two Te-rich glasses mostly read high. It followed the changes among bulk Ge–Ga–Se glasses, but among like tellurides it did worse than assuming none. Other temperatures are unchecked, and many such glasses soften or crystallise below 600 K.", "at_300_k_w_per_m_k": 0.186, "along_x_y_and_z_at_300_k_w_per_m_k": [0.191, 0.194, 0.173], "by_temperature_w_per_m_k": {"100 K": 0.17, "150 K": 0.179, "200 K": 0.183, "250 K": 0.185, "300 K": 0.186, "400 K": 0.187, "500 K": 0.188, "600 K": 0.188}}, "dielectric_response": {"method": "Perturbation theory in r²SCAN+rVV10 by our DFT code, on one shifted k-point, with the ions' part from the harmonic modes at Γ. One soft mode can dominate that part in a cell.", "known_error": "These weren't checked against measurements, and defect levels in a quenched cell's gap can inflate them. In 99 chalcogenide cells the electronic constant was a median 6% above that of a method in VASP, and the static one 9%. In this cell, the program warned that the k-points may be too few for this response.", "electronic_dielectric_constant": 21.1, "static_dielectric_constant": 38.4, "mean_born_charges_e": {"Ge": 1.13, "Se": -2.4, "Sn": 3.06, "Te": -2.41}}, "run_times": ["r²SCAN+rVV10 relaxation, perturbation theory with a field and Allen–Feldman sums in our DFT code (100 atoms): 992 s on 16 vCPUs (AMD EPYC)."]}